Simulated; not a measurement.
{"formula": "K2AgAs3Se6", "space_group": "P2_1/c", "property": "point defect", "of": {"defect": "Ag vacancy"}, "method": {"name": "DD-RSH-CAM supercell at one k-point, with the atoms held where r²SCAN+rVV10 left them after a search in PBEsol, and corrected for its size", "program": "VASP 6.6.1, with our DFT code for the band gap and the permittivities, and pydefect 0.10.1 for the correction"}, "notes": ["Charges from +1 to −1 were calculated, in a supercell of 96 atoms whose images lie 14.7 Å apart. There, at one mean-value k-point, away from Γ, VASP relaxed seven defect structures with PBEsol, and then, with r²SCAN+rVV10, the best at each charge that the defect held. A relaxation stops, often at its first step in the second functional, once it is predicted to gain under 4 meV more in the first or 8 meV in the second, and that gain is counted. One that runs out of steps may have up to 50 meV left. The size correction (after Kumagai and Oba) uses a static permittivity of 8.9 to 11.8 by axis.", "The remaining notes are on the crystal's structure and ground state.", "r²SCAN+rVV10 puts Cu's and Ag's filled d levels too high, so such a compound's gap is typically 0.6 to 1.1 eV too narrow, and can close."], "structure": {"cell": {"a": 12.598, "b": 7.504, "c": 17.93, "beta": 127.96}, "sites": [["K", "4e", 0.0846, 0.1175, 0.2399], ["K", "4e", 0.2813, 0.6331, 0.6133], ["Ag", "4e", 0.0266, 0.0097, 0.4269], ["As", "4e", 0.2816, 0.0919, 0.6575], ["As", "4e", 0.3341, 0.558, 0.3699], ["As", "4e", 0.3863, 0.169, 0.5066], ["Se", "4e", 0.0889, 0.2234, 0.056], ["Se", "4e", 0.1527, 0.6924, 0.229], ["Se", "4e", 0.2158, 0.0943, 0.9196], ["Se", "4e", 0.2522, 0.5844, 0.959], ["Se", "4e", 0.3839, 0.2098, 0.8142], ["Se", "4e", 0.4582, 0.2426, 0.6644]], "relaxed_in": "r²SCAN+rVV10", "starting_structure": "a measured one from the Crystallography Open Database"}, "values": {"host_band_gap_eV": 2.57, "stable_charges": [0, -1], "further_charges_may_be_stable": true, "transition_levels": [{"charges": "0/-1", "above_valence_band_eV": 0.74, "below_conduction_band_eV": 1.82}]}, "ground_state": {"method": "r²SCAN+rVV10", "program": "our DFT code", "energy_above_hull_meV_per_atom": 0, "magnetic_order": "none"}, "notes_on_the_results": {"notes": ["VASP then ran DD-RSH-CAM on three of the defect's structures and on the perfect cell, with the atoms held. Those are the states that were stable in r²SCAN or might become so, and the hybrid hasn't tested any other charge. The valence-band top is the perfect cell's highest level, moved by r²SCAN's step from its k-point to the true top, and the gap of 2.6 eV is DD-RSH-CAM's by our DFT code. DD-RSH-CAM's share of exact exchange falls from 100% at short range to 15% at long range, which is the inverse of the crystal's electronic permittivity, and is half way between at 0.4 Å.", "As the Fermi level rises through the gap, the defect's charge goes from 0 to −1. (0/−1) lies 0.74 eV above the valence-band top and 1.82 eV below the conduction-band bottom. No positive state was found to be stable in the gap (but no starting structure put a second hole into the first one's distortion).", "Counting from the valence-band top, the study from r²SCAN+rVV10's energies, in HSE06's gap of 2.1 eV, has (0/−1) at 0.52 eV. That puts (0/−1) 1.62 eV below HSE06's conduction-band bottom. That study's energy at a charge of 0 isn't plain r²SCAN's, whose self-interaction tends to spread a carrier. The trapped hole's energy is taken from its orbital, as calculated in the same structure without that carrier.", "At a charge of −1, its 4 nearest Se (at first 2.63 to 2.78 Å away) move by up to 0.3 Å inwards, and its nearest Ag (at first 3.08 Å away) moves about 0.15 Å inwards. At a charge of 0, with one unpaired electron and 82% of the atoms' spin on two Se, its 4 nearest Se (at first 2.63 to 2.78 Å away) move by up to 0.8 Å inwards, and its nearest Ag (at first 3.08 Å away) moves about 0.15 Å inwards.", "With self-interaction taken out, the study in r²SCAN traps a hole 0.52 eV from the valence-band top, at a charge of 0. Methods can differ by half an eV or more on such a carrier, even on one structure."], "on_the_method": {"known_error": "This sort of defect wasn't checked systematically, but donors' levels deeper than 0.1 eV were 0.4 eV from measured ones on average, and anion vacancies' 0.2 eV."}}, "run_times": {"this_property": ["Our DFT code, r²SCAN DFPT permittivity and Born charges with their ground state (48 atoms, 12 k-points, further k-points of its own for the field's response): 5.8 min on 16 vCPUs (Intel Xeon).", "Our DFT code, RPA@r²SCAN dielectric matrix at one q-point with its ground state (48 atoms, 1 k-point, 5,575 empty bands, 100 eV screening cutoff): 42 min on 16 vCPUs (Intel Xeon).", "Our DFT code, DD-RSH-CAM single point (48 atoms, 4 k-points): 11 min on 32 vCPUs (Intel Xeon).", "Our DFT code, DD-RSH-CAM's screened stand-in single point with band energies (48 atoms, 4 k-points, bands at 3 k-points): 3.0 h on 32 vCPUs (Intel Xeon).", "Our DFT code, r²SCAN single point, 2 runs (48 atoms): 25 s (12 k-points) and 40 s (32 k-points) on 16 vCPUs (Intel Xeon).", "Our DFT code, r²SCAN single point with band energies, 4 runs (48 atoms): from 31 s (18 k-points, bands at 4 k-points) to 2.2 min (12 k-points, bands at 55 k-points) on 16 vCPUs, summing to 5.6 min.", "Our DFT code, HSE06 single point with band energies (48 atoms, 4 k-points, bands at 3 k-points): 1.8 h on 32 vCPUs (Intel Xeon).", "Our DFT code, r²SCAN DFPT Γ-point phonons, permittivity and Born charges with their ground state (48 atoms, 12 k-points, further k-points of its own for the field's response): 22 min on 16 vCPUs (Intel Xeon).", "pydefect, finite-size charge corrections, 15 runs: 2 to 6 s each on 4 vCPUs (AMD EPYC), summing to 50 s.", "Its runs, timed or not, include those on the perfect crystal, and the semilocal search for the defect's structures."]}}